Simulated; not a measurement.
{"formula": "CsBeAsO4", "space_group": "Pna2_1", "property": "surface energy and band edges", "of": {"face": "(1 0 0)", "termination": "half a plane of Cs2O2, with BeAs at 1.65 Å, 2 O at 2.13 Å, O at 2.30 Å, O at 2.46 Å, 2 O at 2.63 Å, BeAs at 3.11 Å and Cs2O2 at 4.73 Å beneath it as cut"}, "method": {"name": "r²SCAN on a slab, with HSE06 for the band edges that are marked so", "program": "dft", "known_error": "In our tests on ten faces, ionisation energies were on average 0.4 eV off in HSE06 and 0.8 in r²SCAN, and up to 1.1 and 1.7 too low (MgO), and seven faces' affinities 0.3 and 0.4 eV off on average, and up to 0.9 and 1.2; the surface energy is untested."}, "notes": ["The band edges are the crystal's own, and leave out the face's states in the gap.", "The cut leaves half of one plane on each side, and a face that ends in a whole plane can have very different values.", "The cut breaks 17.5 Cs–O (3.03 to 3.63 Å) and 4.4 Be–O (1.63 Å) bonds per nm², for the two new faces together.", "The slab is bare and stoichiometric. A learned potential (PET-OMat) chose its cut and starting positions, from which r²SCAN relaxed it, with its middle held. A reconstruction may have been missed.", "The remaining notes are on the crystal's structure and ground state.", "The gap in r²SCAN is typically 20 to 30% too narrow, by our tests."], "structure": {"cell": {"a": 9.412, "b": 8.846, "c": 5.167}, "sites": [["Cs", "4a", 0.0061, 0.1826, 0], ["Be", "4a", 0.1706, 0.405, 0.4993], ["As", "4a", 0.1742, 0.5858, 0.9977], ["O", "4a", -0.0001, 0.6225, 0.9823], ["O", "4a", 0.2228, 0.4464, 0.7921], ["O", "4a", 0.2239, 0.538, 0.3003], ["O", "4a", 0.2416, 0.2445, 0.4081]], "relaxed_in": "r²SCAN", "starting_structure": "a measured one from the Crystallography Open Database", "slab": {"atoms": 84, "thickness_A": 28.2, "surface_cell": {"a": 5.17, "b": 8.85, "gamma": 90.0}}}, "values": {"surface_energy_J_per_m2": 0.44, "ionisation_energy_eV": 5.83, "electron_affinity_eV": 0.84, "ionisation_energy_hse06_eV": 6.7, "electron_affinity_hse06_eV": 0.54, "gap_at_face_eV": 4.86, "filled_surface_states_above_valence_top_eV": 0.13, "tensile_surface_stress_averaged_over_directions_N_per_m": 0.4, "outer_atoms_move_out_from_slab_middle_A": {"O": -0.08, "Cs": -0.1}}, "ground_state": {"method": "r²SCAN", "program": "dft", "energy_above_hull_meV_per_atom": 0, "magnetic_order": "none"}, "run_times": {"this_property": ["The learned potential PET-OMat, first guess at the structure, which DFT may not use (28 atoms): 15 s on 4 vCPUs (AMD EPYC).", "The learned potential PET-OMat, screening and relaxations of candidate slabs, 4 runs: from 1.8 min (at most 128 atoms, 1 face) to 23 min (at most 128 atoms, 14 faces) on 16 vCPUs, summing to 32 min.", "r²SCAN relaxation in a fixed cell, 6 runs (8 k-points, cell with vacuum): from 44 s (56 atoms, 7 steps) to 1.8 min (84 atoms, 8 steps) on 16 vCPUs, summing to 6.6 min.", "r²SCAN single point, 6 runs: from 26 s (28 atoms, 36 k-points) to 2.7 min (56 atoms, 12 k-points, cell with vacuum) on 4 vCPUs, summing to 6.5 min.", "r²SCAN single point, 6 runs (cell with vacuum): from 22 s (56 atoms, 6 k-points) to 1.9 min (84 atoms, 12 k-points) on 16 vCPUs (Intel Xeon), summing to 5.2 min.", "r²SCAN single point with band energies, 3 runs (84 atoms, cell with vacuum): from 2.3 min (8 k-points, bands at 18 k-points) to 2.9 min (12 k-points, bands at 22 k-points) on 16 vCPUs (Intel Xeon), summing to 7.5 min.", "r²SCAN single point with band energies, 2 runs (28 atoms, bands at 1 k-point): 19 s (16 k-points) and 20 s (18 k-points) on 4 vCPUs (Intel Xeon).", "HSE06 single point with band energies (28 atoms, 18 k-points, bands at 1 k-point): 35 s on 16 vCPUs (Intel Xeon).", "HSE06 single point, 3 runs (56 atoms, cell with vacuum): from 96 s (3 k-points) to 1.9 min (6 k-points) on 16 vCPUs (Intel Xeon), summing to 5.3 min.", "Together these used 16 vCPU-hours.", "These runs were for 3 cuts of its faces together."]}}